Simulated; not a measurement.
{"film": "amorphous In–Ga–Zn oxide (In:Ga:Zn = 1:3:6)", "defect": "two H in an oxygen vacancy", "method": "Plane-wave PAW DFT in VASP 6.6.1, with the potentials In_d, Ga_d_GW, Zn, O and H, at 450 eV, in a periodic amorphous cell of about 72 metal atoms, made self-consistent at the one k-point (¼, ¼, ¼). Each run begins with a rough one in PBEsol, which in a charged cell gives a BRMIX warning, as it starts from neutral atoms. Every run is a single point at a structure that r²SCAN relaxed in our DFT code, in a cell that a learned potential had quenched. A defect's structure is a minimum from a search about one site. It needn't be the lowest there, nor its charge the stable one. The cell has one defect for about 100 O, and a uniform background cancels any charge. Its O are matched to the perfect film's by the least movement, which also names any vacant site, and a distance from the defect is from the nearest of that site and its H. r²SCAN and LAK are meta-GGAs, and HSE06 is a screened hybrid. A quadrupole coupling, as NMR sees it, is C_Q = eQV_zz/h, where V_zz is the largest principal value in size of the electric field gradient at the nucleus, with the atoms at rest and no spin. η is that tensor's asymmetry, from 0 to 1, and near 1 the sign of C_Q means little. Q is 2.85783 for ²H, −25.58 for ¹⁷O, 772 for ¹¹⁵In, 107 for ⁷¹Ga and 122 for ⁶⁷Zn, in mb (Pyykkö, Mol. Phys. 116, 1328, 2018), the last good to 8%. The cores are frozen, so their polarisation is left out. The atoms described are any H, any hydroxyl's O, the nearest metal to any H on metal and, where electrons are trapped, the nearby metal or pair of metals whose spheres gain most s electrons in r²SCAN. Beside an H, those must also match the metals that hold the electrons in our DFT code. If that leaves no O or no metal, the most changed one is added, which is that within 4 Å whose 1s level the defect moves most, up or down. In, Ga and Zn count as bonded to O within 2.65, 2.35 and 2.5 Å, and to H within 2.45, 2.2 and 2.25, and H to O within 1.3. Sites with no such form, which can be most of them, give no value. Two sites that lead to one form count once, and a quantity is over those that have it in all its methods.", "film's_making": "The film is modelled by 8 cubic, periodic and stoichiometric cells of 154 atoms, with no surface and no hydrogen of their own. A learned potential cooled each from a melt, at 10 K/ps from 1,900 to 700 K, at no pressure. r²SCAN relaxed the cells to zero pressure, though a cube keeps a shear stress of about 1 GPa, and aged them: it put a vacancy (neutral, and +2) or a proton at each O, or a hydride beside each metal atom, relaxed, undid that and relaxed again, and kept any form that was over 0.04 eV lower with no O–O or metal–metal bond. A wider search can still find lower ones. A sputtered or ALD film isn't made so, and its structure may differ.", "known_errors": "Against PySCF's r²SCAN with all electrons in 11 small molecules, the gradients at In, Ga and Zn were on average 10 to 12% too small with the usual potentials, and 2 to 4% with semicore ones, which free the next s and p shells. With either they were about 4% too small at O, and 3% too large at H. In four cells of amorphous InGaZnO₄, semicore potentials raised In's by 10%, Ga's by 9% and Zn's by 4%. No value here is corrected for that. In five defects' cells with the usual potentials, a cutoff of 600 eV or four k-points moved an element's in r²SCAN by under 1% on average. No larger cell was tried, and no second code has repeated a film.", "lab_check": "Against seven measured couplings of Zn, Ga and O in crystalline oxides and hydroxides, r²SCAN's median miss was 20%, which misses our bar of 15%, LAK's 20% and HSE06's 18%. r²SCAN's were 20 to 26% too small at three Ga, 43% at the one Zn, and up to 17% too large at three O. With semicore potentials, which we tried afterwards, its median miss was 18%. We found none at In or H, or in a film.", "summary_of": "Quadrupole couplings", "density_g/cm³": 5.44, "cells": 8, "the size of ²H's C_Q at a hydroxyl's H at charge +2, in MHz": {"values": 8, "how_many_of_those_are_of_a_form_that": {"relaxes to another structure in HSE06": 1, "leaves a lasting rearrangement of the film": 1}, "mean": {"r²SCAN": 0.237, "LAK": 0.236, "HSE06": 0.238}, "standard_deviation": {"r²SCAN": 0.031, "LAK": 0.032, "HSE06": 0.032}, "least": {"r²SCAN": 0.183, "LAK": 0.181, "HSE06": 0.183}, "most": {"r²SCAN": 0.286, "LAK": 0.286, "HSE06": 0.286}}, "the size of ²H's C_Q at an H on metal at charge +2, in MHz": {"values": 8, "how_many_of_those_are_of_a_form_that": {"relaxes to another structure in HSE06": 1, "leaves a lasting rearrangement of the film": 1}, "mean": {"r²SCAN": 0.062, "LAK": 0.065, "HSE06": 0.064}, "standard_deviation": {"r²SCAN": 0.017, "LAK": 0.018, "HSE06": 0.017}, "least": {"r²SCAN": 0.033, "LAK": 0.035, "HSE06": 0.034}, "most": {"r²SCAN": 0.079, "LAK": 0.082, "HSE06": 0.08}}, "the size of ²H's C_Q at an H on metal at charge 0, in MHz": {"values": 16, "how_many_of_those_are_of_a_form_that": {"leaves a lasting rearrangement of the film": 2}, "mean": {"r²SCAN": 0.062, "LAK": 0.064, "HSE06": 0.063}, "standard_deviation": {"r²SCAN": 0.017, "LAK": 0.017, "HSE06": 0.017}, "least": {"r²SCAN": 0.032, "LAK": 0.033, "HSE06": 0.033}, "most": {"r²SCAN": 0.085, "LAK": 0.088, "HSE06": 0.088}, "mean_by_the_atom's_neighbours,_or_for_a_hydroxyl's_H_by_its_O's": {"GaZn (3 values)": {"r²SCAN": 0.07, "LAK": 0.073, "HSE06": 0.072}, "InZn (3 values)": {"r²SCAN": 0.043, "LAK": 0.044, "HSE06": 0.045}, "Zn2 (4 values)": {"r²SCAN": 0.059, "LAK": 0.061, "HSE06": 0.061}}}, "the size of ¹⁷O's C_Q at a hydroxyl's O at charge +2, in MHz": {"values": 8, "how_many_of_those_are_of_a_form_that": {"relaxes to another structure in HSE06": 1, "leaves a lasting rearrangement of the film": 1}, "mean": {"r²SCAN": 5.5, "LAK": 5.66, "HSE06": 5.57}, "standard_deviation": {"r²SCAN": 1.13, "LAK": 0.94, "HSE06": 1.18}, "least": {"r²SCAN": 4.34, "LAK": 4.61, "HSE06": 4.41}, "most": {"r²SCAN": 7.38, "LAK": 7.19, "HSE06": 7.56}}, "the size of ¹⁷O's C_Q at the most changed O within 4 Å at charge 0, in MHz": {"values": 8, "how_many_of_those_are_of_a_form_that": {"leaves a lasting rearrangement of the film": 1}, "mean": {"r²SCAN": 4.04, "LAK": 3.8, "HSE06": 4.21}, "standard_deviation": {"r²SCAN": 1.25, "LAK": 1.11, "HSE06": 1.3}, "least": {"r²SCAN": 2.48, "LAK": 2.44, "HSE06": 2.5}, "most": {"r²SCAN": 5.93, "LAK": 5.54, "HSE06": 6.13}}, "the size of ⁶⁷Zn's C_Q at the nearest metal to an H on metal at charge 0, in MHz": {"values": 7, "mean": {"r²SCAN": 30.0, "LAK": 30.6, "HSE06": 30.9}, "standard_deviation": {"r²SCAN": 11.0, "LAK": 11.3, "HSE06": 10.8}, "least": {"r²SCAN": 13.1, "LAK": 13.6, "HSE06": 14.2}, "most": {"r²SCAN": 44.8, "LAK": 45.8, "HSE06": 45.2}}, "the size of ⁷¹Ga's C_Q at the nearest metal to an H on metal at charge +2, in MHz": {"values": 6, "how_many_of_those_are_of_a_form_that": {"relaxes to another structure in HSE06": 1, "leaves a lasting rearrangement of the film": 1}, "mean": {"r²SCAN": 18.7, "LAK": 18.7, "HSE06": 19.4}, "standard_deviation": {"r²SCAN": 5.1, "LAK": 5.1, "HSE06": 5.3}, "least": {"r²SCAN": 11.1, "LAK": 11.0, "HSE06": 11.4}, "most": {"r²SCAN": 26.6, "LAK": 26.6, "HSE06": 27.7}}, "the size of ⁷¹Ga's C_Q at the nearest metal to an H on metal at charge 0, in MHz": {"values": 7, "how_many_of_those_are_of_a_form_that": {"leaves a lasting rearrangement of the film": 1}, "mean": {"r²SCAN": 18.7, "LAK": 18.7, "HSE06": 19.4}, "standard_deviation": {"r²SCAN": 8.2, "LAK": 8.2, "HSE06": 8.2}, "least": {"r²SCAN": 8.4, "LAK": 8.3, "HSE06": 8.6}, "most": {"r²SCAN": 30.8, "LAK": 30.8, "HSE06": 31.5}}}